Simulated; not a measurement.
{"formula": "Ca3Cu4Al2", "space_group": "C2/m", "property": "optical response and colour of a metal", "method": {"name": "r²SCAN", "program": "dft", "known_error": "In our tests on 21 metals, its reflectance near 633 nm missed the measured one by 4 percentage points in the median, but by 19 to 28 in copper, TiN and AuAl₂, and in an earlier test by 38 in VN."}, "notes": ["The spectrum is that of independent particles, without local fields or spin–orbit coupling. The free electrons' damping isn't calculated, but taken as 0.1 eV. The transitions between bands are smeared by 0.1 eV, and their lifetimes, which would smooth peaks and dips, are left out.", "A reflectance is a flat surface's at normal incidence, and the colour is that of its mirror reflection in daylight. They and ε are means over polarisations. The film is free-standing and has that mean ε, and the sunlight is AM1.5G. The sphere is far smaller than the wavelength, and a value for a range is a mean over photon energy.", "r²SCAN puts the filled d bands of Cu too high, so any transitions from them begin too low, in a true metal by some tenths of an eV.", "The lowest plasmon is taken as the first energy at which ε₁ rises through zero with an ε₂ under 2, or under 5 if that zero is sharp. The strongest peak of energy loss can lie far higher."], "structure": {"cell": {"a": 10.531, "b": 4.254, "c": 8.285, "beta": 101.15}, "sites": [["Ca", "2a", 0, 0, 0], ["Ca", "4i", 0.3753, 0, 0.6173], ["Cu", "4i", 0.0852, 0, 0.6382], ["Cu", "4i", 0.2529, 0, 0.9168], ["Al", "4i", 0.3233, 0, 0.2173]], "relaxed_in": "r²SCAN", "starting_structure": "a calculated one from the Alexandria database"}, "values": {"unscreened_plasma_energy_of_free_electrons_eV": 4.21, "least_unscreened_plasma_energy_over_polarisations_eV": 2.58, "polarisation_of_plasmon_and_onset": "in the direction in which the crystal conducts best", "lowest_plasmon_eV": 3.33, "interband_onset_eV": null, "width_of_clear_window_above_plasmon_eV": 0.0, "reflectance_percent": {"450 nm": 64, "550 nm": 66, "633 nm": 63, "650 nm": 63}, "permittivity_at_633_nm": {"ε1": -8.7, "ε2": 12}, "interband_ε2": {"0.5 eV": 98, "0.75 eV": 53, "1 eV": 29, "1.25 eV": 21, "1.5 eV": 14, "2 eV": 11, "3 eV": 3.8, "5 eV": 5.4}, "plasmonic_quality_−ε1/ε2_at_633_nm": 0.74, "colour_CIELAB": {"L*": 85, "a*": -2, "b*": 1, "C*": 3}, "sunlight_absorbed_by_an_opaque_piece_percent": 31, "daylight_through_a_10_nm_film_percent": 38, "width_of_hyperbolic_range_eV": 0.0, "absorption_of_a_small_sphere_in_water_um2_per_um3": {"400 to 700 nm": 34, "700 to 1350 nm": 5.3}, "mean_interband_ε2_from_800_to_2500_nm": 38}, "ground_state": {"method": "r²SCAN", "program": "dft", "energy_above_hull_meV_per_atom": 0, "magnetic_order": "none"}, "notes_on_the_results": {"notes": ["The free electrons' plasma energy is 4.21 eV (5.4 along b, 4.2 at 26° from c and 2.6 at 15° from a). The plasmon is given for light polarised in the direction in which the crystal conducts best. With the transitions between bands, the lowest plasmon lies at 3.33 eV, where that polarisation's ε₁ rises through zero and ε₂, with the free electrons' part, is 2.6. With such a loss a zero counts only if its width is under a fifth of its energy, and this one's width is 0.45 eV.", "Up to 8 eV, the mean ε₂ of the transitions between bands has a local peak of 5.5 at 4.6 eV. For light polarised in the direction in which the crystal conducts best, the ε₂ of the transitions between bands is already over 1 at 0.3 eV, the lowest energy that is looked at, so no onset is given. It is over 1 at the plasmon, so no clear window, in which it would stay under 1, opens there.", "At 633 nm, by axis, ε is −13 + 15i at 29° from c, −13 + 9.1i along b and −0.51 + 12i at 18° from a. Depending on the polarisation, the reflectance runs from 46 to 75%, a contrast of 29 points.", "Between 0.5 and 5 eV, a small sphere of it in water absorbs with its most prominent peak at 3.00 eV, where its cross-section for each volume is 81 μm² per μm³ and ε is −3.0 + 2.5i for the polarisation that absorbs most. The sphere's plasmon needs ε₁ near −3.5 and a small ε₂.", "From 3.30 eV to 4.92 eV, ε₁ is negative for one polarisation and positive for another. But to count as hyperbolic it has to be larger in size than ε₂ in both, and no such range is 0.05 eV wide. Within that stretch it comes nearest at 3.48 eV, where ε is −2.9 + 3.1i at 36° from c and 1.8 + 3.8i along b."]}, "run_times": {"this_property": ["r²SCAN single point with independent-particle optics (9 atoms, 360 k-points, 68 empty bands, k·p interpolation between the k-points): 43 min on 4 vCPUs (AMD EPYC)."]}}